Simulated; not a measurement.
{"material": "amorphous Al₉₅Ta₅ oxide", "nominal_atomic_percent": {"Al": 37.25, "O": 60.78, "Ta": 1.96}, "how_its_cells_were_made": "The learned potential PET-MAD-S 1.6 cooled 6 melts of about 102 atoms (starting temperature 3200 to 3500 K) at 69 to 78 K/ps, with its pressure corrected to DFT's, to 45% of their starting temperature, and then to 300 K in a few ps. VASP, in r²SCAN+rVV10 without spin, then relaxed each glass's atoms and volume at 0 K. Springs kept the hot anions from pairing. So fast a quench leaves more disorder than a real glass has, and the composition may really crystallise or unmix.", "cell": "Number 1 of 6. One cell's values scatter about the glass's.", "atoms_in_the_cell": {"Al": 38, "O": 62, "Ta": 2}, "structure": {"method": "A learned potential's quench, last relaxed in r²SCAN+rVV10 by our DFT code.", "cubic_cell_side_angstrom": 10.512, "positions_angstrom": {"Al": [[8.24, 7.06, 9.27], [5.7, 9.2, 1.21], [7.93, 2.5, 0.15], [4.36, 1.64, 3.03], [0.94, 5.4, 1.11], [10.22, 0.51, 6.83], [10.21, 3.54, 3.54], [6.88, 1.14, 6.25], [2.28, 0.09, 0.64], [9.2, 7.79, 1.76], [2.99, 7.74, 0.55], [1.98, 2.38, 1.85], [8.54, 5.28, 1.6], [1.13, 3.79, 6.69], [7.29, 3.94, 5.02], [9.97, 4.28, 8.77], [5.91, 3.95, 2.26], [1.39, 6.42, 8.77], [4.16, 6.54, 3.35], [0.58, 8.03, 6.6], [0.5, 0.68, 4.05], [9.21, 5.68, 6.55], [2.8, 1.39, 5.93], [3.64, 4.72, 0.9], [8.44, 10.35, 0.91], [3.45, 9.59, 3.81], [7.18, 6.52, 4.15], [7.72, 1.48, 3.48], [5.19, 3.36, 9.73], [2.64, 3.99, 4.5], [10.16, 9.23, 9.32], [3.0, 6.28, 6.28], [9.11, 9.19, 4.61], [3.74, 9.06, 6.75], [6.06, 9.12, 4.29], [1.19, 8.32, 2.71], [0.35, 1.87, 9.5], [7.74, 10.45, 8.44]], "O": [[8.49, 8.81, 8.73], [4.48, 6.33, 7.16], [0.96, 2.97, 8.3], [9.0, 5.83, 8.31], [8.6, 3.04, 4.11], [9.96, 8.67, 3.18], [7.46, 3.98, 1.28], [2.95, 7.87, 3.25], [10.22, 9.43, 6.06], [2.02, 3.89, 1.0], [6.5, 4.8, 3.74], [8.21, 0.7, 9.91], [7.45, 9.04, 1.56], [2.8, 7.23, 9.36], [3.32, 5.61, 4.69], [4.78, 3.27, 0.94], [8.3, 6.53, 2.8], [0.12, 0.29, 8.57], [4.68, 5.34, 2.19], [5.02, 9.79, 2.79], [5.66, 7.36, 3.75], [9.88, 4.09, 6.91], [0.54, 5.35, 9.82], [6.8, 2.95, 9.43], [1.63, 9.88, 3.69], [9.81, 9.26, 0.53], [10.24, 6.82, 5.8], [2.36, 7.97, 6.38], [6.01, 2.26, 3.05], [4.52, 9.08, 5.23], [4.73, 7.91, 0.46], [8.5, 0.78, 7.02], [0.66, 2.1, 3.03], [3.61, 0.85, 4.46], [5.58, 10.44, 10.44], [6.18, 0.28, 7.66], [3.34, 0.23, 7.1], [9.51, 3.0, 9.92], [0.48, 7.94, 8.41], [1.09, 1.36, 0.48], [1.77, 5.48, 7.28], [4.21, 2.12, 8.94], [0.96, 1.22, 5.76], [4.65, 8.75, 8.2], [3.22, 3.08, 3.18], [6.56, 2.78, 6.02], [8.69, 6.63, 0.38], [3.2, 1.03, 1.78], [9.26, 0.44, 4.16], [4.41, 5.05, 9.72], [0.88, 4.14, 4.74], [2.77, 3.14, 6.07], [0.37, 6.98, 1.78], [2.92, 10.19, 9.63], [1.95, 8.99, 1.17], [7.77, 5.56, 5.61], [6.79, 0.31, 4.67], [2.59, 6.17, 1.15], [8.21, 1.37, 1.75], [7.62, 8.32, 4.79], [10.1, 4.51, 2.05], [6.57, 6.85, 9.08]], "Ta": [[4.53, 0.31, 8.93], [4.77, 6.87, 8.91]]}}, "density": {"method": "The volume that VASP's r²SCAN+rVV10 gave after the learned potential's quench.", "known_error": "It was 4% from the measured density (root mean square) in 45 oxide glasses and dense films.", "g_per_cm3": 3.4}, "thermal_conductivity": {"method": "Calculated by the harmonic theory of Allen and Feldman, in r²SCAN+rVV10 without spin, by our plane-wave PAW DFT code. That relaxed the cell's atoms again at its volume, to 0.003 eV/Å, and found its force constants by perturbation theory, at 500 eV and Γ. They were interpolated to 4×4×4 wavevectors, with the long-ranged forces of the Born charges. A mode's diffusivity sums its couplings to the others by the heat flux, and we gave that sum's delta function a Gaussian's standard deviation of 1.5 meV, which is four spacings of the lower half of the modes. The modes have Bose–Einstein statistics, and the structure is frozen at every temperature. Anharmonicity, the long free paths of sound waves, any electrons' heat and a film's interfaces are left out.", "known_error": "It usually reads low, and it failed its check on films. For about 55 bulk oxide glasses at room temperature, it gave a median 0.8 of the measured value, and 0.65 to 1.1 for eight in ten. About a quarter of those were measured as diffusivities, which we multiplied by our own heat capacities. For 19 oxide and nitride films the median was 0.8 too, but that range was 0.5 to 1.6, and it predicted the changes between one laboratory's films no better than assuming none. In–Zn and In–Ga–Zn oxides read 0.45 to 0.75, and no oxide of Hf or Zr could be checked. Other temperatures are nearly unchecked, and the cold values can be much lower still, as Si₃N₄'s was at 100 K.", "at_300_k_w_per_m_k": 1.3, "along_x_y_and_z_at_300_k_w_per_m_k": [1.27, 1.53, 1.1], "by_temperature_w_per_m_k": {"100 K": 0.493, "150 K": 0.787, "200 K": 1.01, "250 K": 1.18, "300 K": 1.3, "400 K": 1.46, "500 K": 1.55, "600 K": 1.61}}, "dielectric_response": {"method": "Perturbation theory in r²SCAN+rVV10 by our DFT code, on a shifted 2×2×2 mesh, with the ions' part from the harmonic modes at Γ. One soft mode can dominate that part in a cell.", "known_error": "These weren't themselves checked against measurements. In 356 oxide cells both constants were a median 2% above those of a method in VASP, whose static constant erred by about 25% against measured oxides. That one was 1.6 to 1.8 times too high for five of nine films with much La or Zr, and only 0.4 to 0.6 of the four highest measured constants, those of Nb₂O₅, SrTa₂O₆, LaLuO₃ and a bismuth borate.", "electronic_dielectric_constant": 2.83, "static_dielectric_constant": 7.83, "mean_born_charges_e": {"Al": 2.75, "O": -1.85, "Ta": 5.18}}, "run_times": ["r²SCAN+rVV10 relaxation, perturbation theory with a field and Allen–Feldman sums in our DFT code (102 atoms): 377 s on 16 vCPUs (AMD EPYC)."]}